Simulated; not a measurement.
{"formula": "HoOCl", "space_group": "P4/nmm", "property": "dielectric response", "method": {"name": "r²SCAN perturbation theory, at 0 K", "program": "our DFT code", "known_error": "In our tests against measurements, in r²SCAN, electronic permittivities of main-group and closed-shell compounds were typically 4% too high (65 crystals), and static ones under 20 were 4% off (85, mostly measured at room temperature); in oxides with 4f in the core, three electronic ones were within 7% and four static ones under 30 were 1 to 22% off."}, "notes": ["The indices and the reflectance, at normal incidence, hold well below the gap and above the vibrations, and the polarisability is by Clausius and Mossotti's relation. A single permittivity is a mean over directions, and the single index and the reflectance follow from the mean electronic permittivity. The principal indices are listed lowest first, and the birefringence is their spread.", "Tensors have x along a and y in the plane of a and b, and a Born tensor is that of the atom at its site's listed position, with a row for each direction of the field.", "The listed frequencies are harmonic, at Γ and transverse, with each degenerate set given once. Stability away from Γ wasn't calculated.", "The remaining notes are on the crystal's structure and ground state.", "A real form can lie above another if it is made at high pressure or temperature. DFT can also misrank two forms, as r²SCAN puts rutile above anatase, and hcp Co above bcc.", "Ho is calculated as trivalent, with its 4f electrons held in the core, so their moment and levels are left out. Its PAW file is pslibrary's, regenerated with an added f projector that was set by agreement with VASP.", "The gap in r²SCAN is usually too narrow, but the 4f levels that are left out, above all Pr's and Tb's, can really lie inside a wide gap, and make the real one narrower still."], "structure": {"origin_choice": 2, "cell": {"a": 3.851, "c": 6.69}, "sites": [["Ho", "2c", 0.25, 0.25, 0.1661], ["O", "2a", 0.75, 0.25, 0], ["Cl", "2c", 0.25, 0.25, 0.6309]], "relaxed_in": "r²SCAN", "starting_structure": "a measured one from the Crystallography Open Database"}, "values": {"static_permittivity": 15.7, "electronic_permittivity": 4.01, "ionic_permittivity": 11.7, "refractive_index": 2.0, "principal_refractive_indices": [1.959, 2.025, 2.025], "birefringence": 0.065, "reflectance_below_the_gap": 0.112, "electronic_polarisability_Å3_per_formula_unit": 5.93, "static_permittivity_tensor": [[18.3, 0, 0], [0, 18.3, 0], [0, 0, 10.6]], "electronic_permittivity_tensor": [[4.1, 0, 0], [0, 4.1, 0], [0, 0, 3.84]], "born_charges_e": [{"site": "Ho", "mean": 3.9, "tensor": [[4.13, 0, 0], [0, 4.13, 0], [0, 0, 3.44]]}, {"site": "O", "mean": -2.54, "tensor": [[-2.77, 0, 0], [0, -2.77, 0], [0, 0, -2.08]]}, {"site": "Cl", "mean": -1.36}], "infrared_active_frequencies_cm-1": [97, 152, 377, 519], "permittivity_that_each_adds": [6.93, 1.94, 2.51, 0.32], "other_optical_frequencies_cm-1": [117, 174, 197, 237, 399, 543], "highest_polar_longitudinal_frequency_cm-1": 587}, "ground_state": {"method": "r²SCAN", "program": "our DFT code", "energy_above_hull_meV_per_atom": 24, "magnetic_order_without_4f_moments": "none"}, "notes_on_the_results": {"notes": ["Of the 11.7 that the ions add to the mean permittivity, 6.93 comes from the vibration at 97 cm⁻¹ (kinetic energy 83% Cl and 17% Ho), 2.51 from that at 377 cm⁻¹ (92% O) and 1.94 from that at 152 cm⁻¹ (80% Cl and 19% Ho). The polar vibrations' mean frequency, weighted by what each adds and taken over inverse squares, is 118 cm⁻¹.", "The lowest optical vibration's kinetic energy is 83% Cl and 17% Ho, and the highest one's 100% O.", "The structure's symmetry forbids piezoelectricity.", "The remaining notes are on the crystal's structure and ground state.", "The crystal lies 24 meV per atom above another structure of this formula, one built by analogy with a form of DyOCl, in space group R-3m."]}, "run_times": {"this_property": ["Our DFT code, r²SCAN DFPT Γ-point phonons, permittivity and Born charges with their ground state (6 atoms, 100 k-points, 400-point k-mesh for the field's response in a reduced basis, 1,152-point k-mesh for the sum of the electric susceptibility): 94 s on 4 vCPUs (AMD EPYC)."]}}